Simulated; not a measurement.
{"formula": "Ti3Tc2Ag", "space_group": "P4/mmm", "property": "Bader charges", "method": {"name": "r²SCAN, with Bader's analysis of the density", "program": "our DFT code", "known_error": "In our tests on over 100 crystals, our DFT code's and VASP's mean charges of an element differed by 0.01 e in the median, and by about 0.3 e at most, in perchlorates, where our DFT code's match a calculation with all the electrons."}, "notes": ["A Bader charge is not an oxidation state: in a salt it's usually smaller, and in an alloy it also counts how the atoms share the space.", "Our own script averages the atoms' charges, and gives any maximum of the density on a bond between two like atoms of a non-metal or metalloid to those atoms.", "Electrons between the atoms, as in an electride, count as an atom's unless the density has a maximum there."], "structure": {"cell": {"a": 3.134, "c": 9.558}, "sites": [["Ti", "1a", 0, 0, 0], ["Ti", "2g", 0, 0, 0.3082], ["Tc", "2h", 0.5, 0.5, 0.1647], ["Ag", "1d", 0.5, 0.5, 0.5]], "relaxed_in": "r²SCAN", "starting_structure": "a calculated one from the Open Quantum Materials Database"}, "values": {"mean_charges_e": {"Ti": 1.29, "Tc": -1.43, "Ag": -1.01}, "mean_basin_volumes_Å3": {"Ti": 10.2, "Tc": 20.7, "Ag": 21.9}}, "ground_state": {"method": "r²SCAN", "program": "our DFT code", "energy_above_hull_meV_per_atom": 0, "magnetic_order": "none"}, "run_times": {"this_property": ["Our DFT code, r²SCAN single point with Bader charges (6 atoms, 968 k-points): 40 s on 4 vCPUs (Intel Xeon)."]}}